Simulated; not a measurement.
{"formula": "Bi4SiTe7", "space_group": "P-3m1", "property": "spin–orbit splittings at the band edges", "method": {"name": "r²SCAN with spin–orbit coupling", "program": "dft", "known_error": "In our tests on 11 semiconductors with no atom heavier than tellurium, r²SCAN's split-off energies were typically 5% under the measured ones (in Carrier and Wei, arXiv:cond-mat/0403409), while its gaps are usually too narrow, and its spin splittings have had only one test against measurement (Sakano et al., arXiv:1205.3005)."}, "notes": ["The bands, and so the gap, were made self-consistent with spin–orbit coupling, with no atom moved.", "The remaining notes are on the crystal's structure and ground state.", "Without spin–orbit coupling, the gap in r²SCAN+rVV10 of a compound of Pb, Bi or Po can be far wider than the real one, as it is in PbTe and Bi₂Te₃.", "With spin–orbit coupling a gap in r²SCAN+rVV10 is usually too narrow, so it needn't be nearer the real one than the gap without."], "structure": {"cell": {"a": 4.336, "c": 24.426}, "sites": [["Bi", "2d", "1/3", "2/3", 0.1502], ["Bi", "2d", "1/3", "2/3", 0.4154], ["Si", "1a", 0, 0, 0], ["Te", "1b", 0, 0, 0.5], ["Te", "2c", 0, 0, 0.2217], ["Te", "2d", "1/3", "2/3", 0.6559], ["Te", "2d", "1/3", "2/3", 0.936]], "relaxed_in": "r²SCAN+rVV10", "starting_structure": "a calculated one from the Alexandria database"}, "values": {"r²SCAN_gap_without_the_coupling_eV": 0.77, "r²SCAN_gap_with_the_coupling_eV": 0.0}, "ground_state": {"method": "r²SCAN+rVV10", "program": "dft", "energy_above_hull_meV_per_atom": 76, "magnetic_order": "none"}, "notes_on_the_results": {"notes": ["With the coupling any gap is under 0.05 eV in this functional, so there are no band edges to tell of."]}, "run_times": {"this_property": ["r²SCAN single point, 2 runs (12 atoms): 9 s (27 k-points) and 14 s (144 k-points) on 4 vCPUs (AMD EPYC).", "r²SCAN single point with band energies (12 atoms, 98 k-points, bands at 39 k-points): 12 s on 16 vCPUs (AMD EPYC).", "r²SCAN single point with band energies (12 atoms, 98 k-points, bands at 3 k-points): 13 s on 4 vCPUs (AMD EPYC).", "r²SCAN+SOC single point with band energies (12 atoms, 36 k-points, with a search for the band edges over many further k-points): 61 s on 16 vCPUs (AMD EPYC).", "Together these used 22 vCPU-minutes."]}}